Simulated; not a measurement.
{"formula": "GaSe", "space_group": "R-3m", "property": "Seebeck coefficient against doping and temperature", "of": {"carriers": "electrons"}, "method": {"name": "Boltzmann equation at a constant relaxation time, on r²SCAN's bands with spin–orbit coupling and without rVV10", "program": "The DFT code and BoltzTraP2 26.3.1", "known_error": "In our only tests with gaps over 1 eV in r²SCAN, on three oxides and TiCoSb, whose gaps reach 2.2 eV, it fell short of all 14 measured coefficients, typically by a third. Our checks add no k-points between the lines that a note describes, so a value can occasionally be off by several times what they show, above all where many bands cross near an edge, as in a supercell."}, "notes": ["Each mass is that of one parabolic band with as many electrons and the same conductivity or Seebeck coefficient.", "The values without an axis are for grains of all orientations side by side.", "While one sign of carrier conducts, the coefficient depends on how the relaxation time changes with energy, and not on its length. The second set of values has scattering in proportion to the density of states, which in doped crystals missed measurements by more, nearly always falling short, and sometimes had the wrong sign.", "Doping only moves the Fermi level in the static crystal's bands, which is crude at 10²¹ per cm³. Phonon drag and polarons are left out, and whether the crystal can be so doped or so heated isn't calculated.", "The remaining notes are on the crystal's structure and ground state.", "The gap in r²SCAN+rVV10 is typically 20 to 30% too narrow, by our tests."], "structure": {"cell": {"a": 3.765, "c": 24.049}, "sites": [["Ga", "6c", 0, 0, 0.0504], ["Se", "6c", 0, 0, 0.235]], "relaxed_in": "r²SCAN+rVV10", "starting_structure": "a calculated one from the Alexandria database"}, "values": {"net_doping_per_cm3": [1e+18, 1e+19, 1e+20, 1e+21], "seebeck_coefficient_microvolt_per_K": {"300 K": [-284, -160, -89, -45], "600 K": [-478, -299, -162, -78], "900 K": [-587, -394, -226, -107]}, "seebeck_coefficient_with_scattering_by_density_of_states_microvolt_per_K": {"300 K": [-198, -33, -27, -5], "600 K": [-318, -134, -37, -9], "900 K": [-411, -219, -75, -23]}, "seebeck_coefficient_by_axis_microvolt_per_K": {"a": {"300 K": [-285, -160, -90, -49], "600 K": [-480, -301, -165, -83], "900 K": [-592, -399, -232, -112]}, "c": {"300 K": [-282, -159, -88, -36], "600 K": [-473, -294, -155, -63], "900 K": [-575, -382, -212, -89]}}, "conductivity_over_relaxation_time_1e18_per_ohm_m_s": {"300 K": [0.17, 1.5, 10, 72], "600 K": [0.12, 1.2, 9.7, 70], "900 K": [0.099, 0.97, 8.8, 67]}, "conductivity_over_relaxation_time_by_axis_1e18_per_ohm_m_s": {"a": {"300 K": [0.18, 1.6, 11, 82], "600 K": [0.13, 1.2, 10, 79], "900 K": [0.11, 1.0, 9.6, 76]}, "c": {"300 K": [0.15, 1.3, 9.1, 53], "600 K": [0.11, 1.0, 8.3, 50], "900 K": [0.083, 0.82, 7.3, 47]}}, "undoped_seebeck_coefficient_microvolt_per_K": {"600 K": -357, "900 K": -226}, "undoped_seebeck_coefficient_with_scattering_by_density_of_states_microvolt_per_K": {"600 K": -880, "900 K": -468}, "undoped_seebeck_coefficient_by_axis_microvolt_per_K": {"a": {"600 K": -948, "900 K": -661}, "c": {"600 K": 298, "900 K": 257}}, "undoped_conductivity_over_relaxation_time_1e18_per_ohm_m_s": {"600 K": 1.2e-05, "900 K": 0.0017}, "undoped_conductivity_over_relaxation_time_by_axis_1e18_per_ohm_m_s": {"a": {"600 K": 9.8e-06, "900 K": 0.0014}, "c": {"600 K": 1.8e-05, "900 K": 0.0025}}, "undoped_carriers_of_each_sign_per_cm3": {"600 K": 65000000000000.0, "900 K": 1.1e+16}, "fermi_level_above_the_conduction_band_bottom_eV": {"300 K": [-0.01, 0.08, 0.2, 0.45], "600 K": [-0.11, 0.01, 0.17, 0.43], "900 K": [-0.26, -0.08, 0.12, 0.41]}, "conductivity_mass_in_electron_masses": {"300 K": [0.16, 0.19, 0.27, 0.39], "600 K": [0.23, 0.24, 0.29, 0.4], "900 K": [0.28, 0.29, 0.32, 0.42]}, "seebeck_mass_in_electron_masses": {"300 K": [0.19, 0.31, 0.68, 1.5], "600 K": [0.44, 0.51, 0.74, 1.4], "900 K": [0.69, 0.72, 0.86, 1.3]}, "highest_power_factor_over_relaxation_time_1e10_W_per_m_K2_s": {"300 K": 15, "600 K": 43, "900 K": 76}, "doping_at_that_power_factor_per_cm3": {"300 K": 9e+20, "600 K": 9e+20, "900 K": 9e+20}, "seebeck_coefficient_at_that_power_factor_microvolt_per_K": {"300 K": -47, "600 K": -81, "900 K": -110}, "with_a_coefficient_of_at_least_100_microvolt_per_K": {"highest_power_factor_over_relaxation_time_1e10_W_per_m_K2_s": {"300 K": 8.1, "600 K": 36}, "doping_at_that_power_factor_per_cm3": {"300 K": 7e+19, "600 K": 4e+20}, "seebeck_coefficient_at_that_power_factor_microvolt_per_K": {"300 K": -101, "600 K": -100}}, "gap_of_these_bands_eV": 1.3}, "ground_state": {"method": "r²SCAN+rVV10", "program": "dft", "energy_above_hull_meV_per_atom": 0, "magnetic_order": "none"}, "notes_on_the_results": {"notes": ["The bands have a gap of 1.30 eV, against a gap of 1.32 eV without spin–orbit coupling.", "Within 0.3 eV of their bottom, the conduction bands have minima at the zone-boundary point k = (0, 0, 1.5) (one valley) and at the zone-boundary point k = (0.5, 0, 0.5) (3 valleys, 0.12 eV higher). Here k is in the reciprocal axes of the conventional cell. Valleys with a barrier of under 15 meV between them count as one. Where two bands cross, the interpolation can make the crossing look like a valley.", "The sums count the calculated bands' states within 1.2 eV of the band edges, with BoltzTraP2's limit on the Fermi function's argument (fd._FD_XMAX) set to 60. For the second set, our script finds the mean squared velocity at each energy in bins of 0.005 meV, on up to eight randomly shifted k-meshes.", "BoltzTraP2 interpolated the bands from 908 k-points that symmetry leaves distinct, and misses further points near the edges by about 1 meV. The crystal's lattice planes lie up to 8.0 Å apart, so each k-point near a band edge was put on a line of 16 across the zone, at right angles to those planes. As a check, the sums were repeated with lines of half as many, and with a Fourier series that is smoother from one line to the next, each time with other random shifts. That changes the given tables of Seebeck coefficients and conductivities by 1% or less, with a coefficient's size taken as at least 86 μV/K and at most 500.", "The undoped values hang on the gap, and the coefficient above all on the assumption that electrons and holes have the same relaxation time. At 600 and 900 K they hold only for a perfect crystal, since a real one's defects can outnumber so few carriers. At 300 K so few carriers cross the gap that they aren't given.", "The highest power factor is sought among the dopings of 10¹⁷ to 10²¹ per cm³ that give the coefficient the carriers' own sign, and leave the Fermi level within 0.5 eV of the gap. At 300 and 600 K its coefficient is under 100 μV/K in size, so the carriers' own conduction of heat would leave a poor thermoelectric."]}, "run_times": {"this_property": ["r²SCAN single point, 2 runs (4 atoms): 4 s (100 k-points) and 6 s (400 k-points) on 4 vCPUs (AMD EPYC).", "r²SCAN single point with band energies, 2 runs (4 atoms, 100 k-points): 6 s (bands at 80 k-points) and 6 s (bands at 7 k-points) on 4 vCPUs (AMD EPYC).", "r²SCAN+SOC single point with band energies, 3 runs (4 atoms, 100 k-points): from 9 s (bands at 34 k-points) to 15 s (bands at 81 k-points) on 4 vCPUs (AMD EPYC), summing to 35 s.", "r²SCAN+SOC single point with band energies (4 atoms, 100 k-points, bands at 126 k-points): 8 s on 16 vCPUs (AMD EPYC).", "r²SCAN+SOC single point with band energies, 3 runs (4 atoms, 100 k-points): from 52 s to 59 s (both of those: bands at 220 k-points) on 4 vCPUs (Intel Xeon), summing to 2.8 min.", "BoltzTraP2, band interpolation and Boltzmann transport, 3 runs (4 atoms, 3 bands): from 17 s to 53 s (both of those: 908 irreducible k-points) on 4 vCPUs (AMD EPYC), summing to 1.9 min.", "BoltzTraP2, band interpolation and search for valleys (4 atoms, 3 bands, 255 irreducible k-points): 11 s on 4 vCPUs (Intel Xeon).", "Together these used 26 vCPU-minutes."]}}